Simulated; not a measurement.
{"formula": "Li(NH3)2NH2", "space_group": "C222_1", "property": "spin–orbit splittings at the band edges", "method": {"name": "r²SCAN with spin–orbit coupling", "program": "dft", "known_error": "In our tests on 11 semiconductors with no atom heavier than tellurium, r²SCAN's split-off energies were typically 5% under the measured ones (in Carrier and Wei, arXiv:cond-mat/0403409), while its gaps are usually too narrow, and its spin splittings have had only one test against measurement (Sakano et al., arXiv:1205.3005)."}, "notes": ["The bands, and so the gap, were made self-consistent with spin–orbit coupling, with no atom moved.", "Coordinates of k are in the reciprocal axes of the conventional cell.", "The remaining notes are on the crystal's structure and ground state.", "The gap in r²SCAN+rVV10 is typically 20 to 30% too narrow, by our tests."], "caution": "The crystal's structure or ground state is in some doubt; see the notes after the results.", "structure": {"cell": {"a": 5.21, "b": 13.807, "c": 4.854}, "sites": [["Li", "4b", 0, 0.0858, 0.25], ["N", "4a", 0.7826, 0, 0], ["N", "8c", 0.2565, 0.1649, -0.0122], ["H", "8c", 0.0674, 0.3642, 0.5288], ["H", "8c", 0.2034, 0.1326, 0.8069], ["H", "8c", 0.1586, 0.5119, 0.8409], ["H", "8c", 0.2086, 0.2646, 0.4388]], "relaxed_in": "r²SCAN+rVV10", "starting_structure": "a guess, made by putting other elements into another crystal's structure, and relaxing or resizing it with learned potentials"}, "values": {"r²SCAN_gap_without_the_coupling_eV": 3.23, "r²SCAN_gap_with_the_coupling_eV": 3.23, "valence_top_at": "near k = (0.53, 0.03, 0.29)", "conduction_bottom_at": "Γ", "valence_spin_splitting_meV": 0, "conduction_spin_splitting_meV": 0, "conduction_spin_splitting_coefficient_α_eV_Å": "under 0.05"}, "ground_state": {"method": "r²SCAN+rVV10", "program": "dft", "energy_above_hull_meV_per_atom": 20, "magnetic_order": "none"}, "notes_on_the_results": {"notes": ["Without the coupling, neither edge is a threefold level that lies clear of the other bands, so no split-off energy is given.", "Spins at the valence edge: the band's two branches lie within 1 meV of each other. The edge is a valley away from the k-points at which time reversal makes them meet, so it has no linear coefficient.", "Spins at the conduction edge: the band's two branches lie within 1 meV of each other. Near Γ they have no splitting that is linear in k, or one with a coefficient under 0.05 eV Å.", "The remaining notes are on the crystal's structure and ground state.", "The crystal's relaxation moved far from the starting structure."]}, "run_times": {"this_property": ["r²SCAN single point, 2 runs (24 atoms): 10 s (75 k-points) and 15 s (216 k-points) on 4 vCPUs (Intel Xeon).", "r²SCAN single point with band energies (24 atoms, 75 k-points, bands at 63 k-points): 4 s on 16 vCPUs (AMD EPYC).", "r²SCAN single point with band energies (24 atoms, 75 k-points, bands at 14 k-points): 10 s on 4 vCPUs (Intel Xeon).", "r²SCAN+SOC single point with band energies (24 atoms, 75 k-points, with a search for the band edges over many further k-points): 11 s on 16 vCPUs (AMD EPYC).", "Together these used 6.3 vCPU-minutes."]}}